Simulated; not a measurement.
{"formula": "La7CoAu2", "space_group": "C2/c", "property": "orbital make-up of the electronic states", "method": {"name": "r²SCAN, with Löwdin's projections of the states", "program": "our DFT code", "known_error": "In our tests on 61 crystals, our DFT code and VASP agreed within 0.05 eV on a centre and 1 point on a share nine times in ten, but another choice of orbitals often changes a share by 10 to 60% of itself, and typically moves a centre by 0.1 eV, or by 0.3 for an early metal's d and 0.7 for a metal's p."}, "notes": ["Our DFT code projects the states on free atoms' orbitals, made orthogonal by Löwdin's method, and our own script averages over energy, so counts and shares are approximate.", "A shell's centre is the mean energy of the middle 80% of its filled states, over all its element's atoms, and its marks are the means around their 10% and 90% points. Its count includes its share of the bonds, so a formally empty shell has one too.", "Energies are from the Fermi level, and states are counted down to −12 eV, or −17 for La 5d. A shell may have gaps between its marks, so its centre is a mean and needn't be a level. Weight in a distant band can pull a mark far out, and the centre too.", "Densities of states are of both spins, and are converged to about 5%, except beside narrow peaks and in dips. Those at the Fermi level are averaged over about 0.1 eV, so beside a steep edge they take in its tail.", "The rest of the states lies in shells that aren't named, such as most elements' outer s, or in no orbital, as between the atoms. Most metals' empty p shells aren't projected on, so their neighbours' counts and shares take in part of that weight.", "The d shell of La is wide enough to take in part of the neighbours' states, so its weight in the filled states and at the Fermi level can be too high.", "The f shell of La is empty in the free atom, so its count is mixed in from other states, and its weight in the filled states and at the Fermi level depends much on the projection.", "These states are calculated without spin–orbit coupling, which would split Au 5d.", "The remaining notes are on the crystal's structure and ground state.", "r²SCAN puts the magnetic metals Cr, Fe and Co too low in energy beside many of their compounds, so one that has been made can seem unstable, most of all where that element is among its competing phases."], "values": {"filled_shells": {"La 5d": {"electrons_per_atom": 2.4, "centre_eV": -1.29, "lower_mark_eV": -4.1, "upper_mark_eV": -0.2}, "La 4f": {"electrons_per_atom": 0.2, "centre_eV": -1.13, "lower_mark_eV": -3.8, "upper_mark_eV": -0.1}, "Co 3d": {"electrons_per_atom": 7.9, "centre_eV": -1.74, "lower_mark_eV": -2.2, "upper_mark_eV": -0.8}, "Au 5d": {"electrons_per_atom": 9.5, "centre_eV": -4.74, "lower_mark_eV": -4.9, "upper_mark_eV": -4.5}}, "states_at_the_fermi_level_per_eV_per_atom": 1.0, "mean_states_per_eV_per_atom_in_ranges_from_the_fermi_level": {"−1.5 to 0 eV": 1.09, "−0.3 to 0 eV": 1.15, "0 to 0.3 eV": 0.94, "0 to 1.5 eV": 1.26}, "shares_at_the_fermi_level_percent": {"La 5d": 71, "La 4f": 8, "Co 3d": 6, "Au 5d": 1, "the rest": 14}, "states_at_the_fermi_level_per_eV_per_atom_of_its_element": {"La 5d": 1.01, "La 4f": 0.12, "Co 3d": 0.55, "Au 5d": 0.067}}, "structure": {"cell": {"a": 15.844, "b": 8.735, "c": 10.926, "beta": 129.62}, "sites": [["La", "4e", 0, 0.0542, 0.25], ["La", "8f", 0.0796, 0.3027, 0.0863], ["La", "8f", 0.15, 0.2942, 0.7949], ["La", "8f", 0.1824, 0.3917, 0.4953], ["Co", "4e", 0, 0.4711, 0.25], ["Au", "8f", 0.1693, 0.0414, 0.6231]], "relaxed_in": "r²SCAN", "starting_structure": "a calculated one from the Alexandria database"}, "ground_state": {"method": "r²SCAN", "program": "our DFT code", "energy_above_hull_meV_per_atom": 90, "magnetic_order": "none"}, "notes_on_the_results": {"notes": ["Within 1.5 eV of the Fermi level the density of states, per eV and atom and averaged over about 0.1 eV, is highest (1.72) at the upper end of that range. Within 1.5 eV of the Fermi level it is lowest (0.88) at −1.10 eV."]}, "run_times": {"this_property": ["Our DFT code, r²SCAN single point with density of states (20 atoms, 5×5×5 k-mesh, 10×10×10 k-mesh for the density of states): 20 min on 16 vCPUs (Intel Xeon)."]}}